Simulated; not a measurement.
{"formula": "RhPd2Pt2", "space_group": "R-3m", "property": "electric field gradients and quadrupole couplings", "method": {"name": "r²SCAN", "program": "our DFT code", "known_error": "These runs use our DFT code's usual PAW data, as the ground state did."}, "notes": ["The gradients are for atoms at rest. Vzz is the tensor's principal value of largest size. A coupling is the size of eQVzz/h, for the isotope's tabulated quadrupole moment Q (Stone, IAEA, INDC(NDS)-0833, 2021).", "Spin–orbit coupling is left out, which can move the gradients at and beside Pt. In our tests it moved some heavy elements' by next to nothing, and Bi's in Bi₂Se₃ by over half.", "We haven't compared a gradient at Pt with measurement, so the known error doesn't cover it.", "The gradients are those of the magnetic state, whose order, uneven filling of the orbitals or slight distortion can give a site a gradient or an asymmetry that the structure's symmetry forbids. Where it makes a site's atoms differ, the largest is given. An NQR line leaves out the hyperfine field of that order, which would split it.", "The remaining notes are on the crystal's structure and ground state.", "The magnetic orders were compared without spin–orbit coupling, which is strong on Rh, and can change which is lowest.", "r²SCAN can give a metal moments that are too large, or that the real one lacks, and can choose the wrong order."], "caution": "Some of these results are doubtful; see the notes after them.", "structure": {"cell": {"a": 2.754, "c": 34.138}, "sites": [["Rh", "3a", 0, 0, 0], ["Pd", "6c", 0, 0, 0.1334], ["Pt", "6c", 0, 0, 0.3987]], "relaxed_in": "r²SCAN", "starting_structure": "a calculated one from the Alexandria database"}, "values": {"sites": {"Rh": {"Vzz_1e21_V_per_m2": 1.43, "asymmetry": 0.0}, "Pd": {"Vzz_1e21_V_per_m2": -1.3, "asymmetry": 0.0, "isotope": "105Pd", "quadrupole_coupling_size_MHz": 20.7, "highest_NQR_line_MHz": 6.22}, "Pt": {"Vzz_1e21_V_per_m2": 1.51, "asymmetry": 0.0, "Vzz_axis": "along c"}}}, "ground_state": {"method": "r²SCAN", "program": "our DFT code", "energy_above_hull_meV_per_atom": 29, "magnetic_order": "ferromagnetic"}, "notes_on_the_results": {"notes": ["By Löwdin's projections in our DFT code, Pt's d orbitals hold 8.91 electrons, and dxy + dx²−y² − (dxz + dyz)/2 − dz² is −0.05, with z along the axis of Vzz. These counts move charge from anions to cations, so they compare only between sites with like neighbours, and to about 0.03 electron. A positive imbalance makes Vzz more positive, but uneven p orbitals, which aren't counted, often outweigh it.", "The gradient at Pd and Pt is what is left of large parts that cancel. In our repeats of gradients over 0.3 × 10²¹ V/m² that passed our other checks, our DFT code's and VASP's sizes differed by over a quarter at 3 of 36 sites of Pd.", "At Rh and Pd, a coarser mesh of k-points may change the gradient by up to a quarter, or by 0.04 × 10²¹ V/m² where it is small."]}, "run_times": {"this_property": ["Our DFT code, r²SCAN single point with electric field gradients (5 atoms, 5,400 k-points, spin-polarised): 51 s on 16 vCPUs (Intel Xeon).", "Our DFT code, r²SCAN single point with electric field gradients on a coarser k-mesh as a check (5 atoms, 2,738 k-points, spin-polarised): 57 s on 4 vCPUs (Intel Xeon).", "Our DFT code, r²SCAN single point (5 atoms, 1,568 k-points, spin-polarised): 66 s on 4 vCPUs (AMD EPYC).", "Together these used 22 vCPU-minutes."]}}